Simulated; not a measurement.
{"formula": "Y2Ni3Cu4", "space_group": "Fmmm", "property": "optical response and colour of a metal", "method": {"name": "r²SCAN", "program": "dft", "known_error": "In our tests on 21 metals, its reflectance near 633 nm missed the measured one by 4 percentage points in the median, but by 19 to 28 in copper, TiN and AuAl₂, and in an earlier test by 38 in VN."}, "notes": ["The spectrum is that of independent particles, without local fields or spin–orbit coupling. The free electrons' damping isn't calculated, but taken as 0.1 eV. The transitions between bands are smeared by 0.1 eV, and their lifetimes, which would smooth peaks and dips, are left out.", "A reflectance is a flat surface's at normal incidence, and the colour is that of its mirror reflection in daylight. They and ε are means over polarisations. The film is free-standing and has that mean ε, and the sunlight is AM1.5G. The sphere is far smaller than the wavelength, and a value for a range is a mean over photon energy.", "r²SCAN puts the filled d bands of Cu too high, so any transitions from them begin too low, in a true metal by some tenths of an eV.", "The lowest plasmon is taken as the first energy at which ε₁ rises through zero with an ε₂ under 2, or under 5 if that zero is sharp. The strongest peak of energy loss can lie far higher. Over 8 eV ε₁ often grazes zero, so the plasmon can be many eV wide, and another zero could have counted. Its energy hasn't been tested against measurement."], "values": {"unscreened_plasma_energy_of_free_electrons_eV": 3.51, "least_unscreened_plasma_energy_over_polarisations_eV": 3.05, "polarisation_of_plasmon_and_onset": "along c", "lowest_plasmon_eV": 11.19, "interband_onset_eV": null, "reflectance_percent": {"450 nm": 50, "550 nm": 52, "633 nm": 58, "650 nm": 60}, "permittivity_at_633_nm": {"ε1": -6.0, "ε2": 15}, "interband_ε2": {"0.5 eV": 70, "0.75 eV": 61, "1 eV": 48, "1.25 eV": 37, "1.5 eV": 28, "2 eV": 14, "3 eV": 13, "5 eV": 7.2}, "plasmonic_quality_−ε1/ε2_at_633_nm": 0.4, "colour_CIELAB": {"L*": 78, "a*": 3, "b*": 2, "C*": 3}, "sunlight_absorbed_by_an_opaque_piece_percent": 38, "daylight_through_a_10_nm_film_percent": 31, "width_of_hyperbolic_range_eV": 0.0, "absorption_of_a_small_sphere_in_water_um2_per_um3": {"400 to 700 nm": 18, "700 to 1350 nm": 4.5}, "mean_interband_ε2_from_800_to_2500_nm": 48}, "structure": {"cell": {"a": 4.838, "b": 8.613, "c": 12.482}, "sites": [["Y", "8i", 0, 0, 0.3688], ["Ni", "4a", 0, 0, 0], ["Ni", "8e", 0.25, 0.25, 0], ["Cu", "16m", 0, 0.1711, 0.1672]], "relaxed_in": "r²SCAN", "starting_structure": "a calculated one from the Alexandria database"}, "ground_state": {"method": "r²SCAN", "program": "dft", "energy_above_hull_meV_per_atom": 9, "magnetic_order": "none"}, "notes_on_the_results": {"notes": ["The free electrons' plasma energy is 3.51 eV (3.6 along a, 3.1 along b and 3.8 along c). The plasmon is given for light polarised along c, where the crystal conducts best. With the transitions between bands, the lowest plasmon lies at 11.19 eV, where that polarisation's ε₁ rises through zero and ε₂, with the free electrons' part, is 1.8.", "For light polarised along c, the ε₂ of the transitions between bands is already over 1 at 0.3 eV, the lowest energy that is looked at, so no onset is given. A clear window, in which it stays under 1 just above the plasmon, is looked for only where the plasmon lies under 5 eV.", "At 633 nm, by axis, ε is −4.3 + 14i along a, −1.5 + 14i along b and −12 + 17i along c. Depending on the polarisation, it reflects 55% along a, 50% along b and 68% along c, a contrast of 18 points.", "The absorption of a small sphere of it in water has no strong, clear peak between 0.5 and 5 eV, but rises to 75 μm² per μm³ by 5 eV. The sphere's plasmon needs ε₁ near −3.5 and a small ε₂.", "From 2.07 eV to 3.31 eV, ε₁ is negative for one polarisation and positive for another, and that is the widest of several such stretches. But to count as hyperbolic it has to be larger in size than ε₂ in both, and no such range is 0.05 eV wide. Within that stretch it comes nearest at 2.40 eV, where ε is −0.48 + 14i along a, 3.6 + 15i along b and −8.0 + 13i along c."]}, "run_times": {"this_property": ["r²SCAN single point with independent-particle optics (9 atoms, 480 k-points, 240-point k-mesh for the optics, 143 bands, k·p interpolation between the k-points): 2.1 min on 4 vCPUs (AMD EPYC)."]}}